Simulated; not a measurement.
{"formula": "Sc2Ni2Zn3", "space_group": "C2/m", "property": "relaxed structure and formation energy", "method": {"name": "r²SCAN", "program": "dft", "known_error": "On alloys and other crystals with few anions or none in our tests, it missed measured formation enthalpies by 0.05 eV per atom and volumes by 1.5% on average. Its competing phases and elements may have used one too. Put on one zero, their energies agreed within 0.13 meV per atom in nine of ten, but about one magnetic run in fifty ended in another state."}, "notes": ["A learned potential took the relaxation's first steps, and DFT finished it. No distortion of lower symmetry was looked for, except any that an order of spins or orbitals brings, so the crystal may be unstable against one.", "The hull is built from a list of measured and predicted phases of these elements, in the same method. Most of those were relaxed by a learned potential and then loosely by DFT, which in a few left the potential's cell as it was.", "In our tests the cohesive energies of 22 transition metals missed by 0.4 eV per atom on average, and a compound carries its elements' errors in proportion.", "The states at the Fermi level are averaged over about 0.1 eV.", "A label such as Zn1 counts that element's sites, in the structure's order.", "Our list of phases has no other structure of this formula, so none was compared."], "structure": {"cell": {"a": 8.818, "b": 3.991, "c": 6.484, "beta": 111.96}, "sites": [["Sc", "4i", 0.3578, 0, 0.2242], ["Ni", "4i", 0.3589, 0, 0.8086], ["Zn", "2a", 0, 0, 0], ["Zn", "4i", 0.1312, 0, 0.4425]], "relaxed_in": "r²SCAN", "before_relaxation": {"source": "a guess, made by putting other elements into another crystal's structure, and relaxing or resizing it with learned potentials", "space_group": "C2/m", "cell": {"a": 8.825, "b": 3.982, "c": 6.505, "beta": 111.71}, "sites": [["Sc", "4i", 0.3586, 0, 0.2247], ["Ni", "4i", 0.3575, 0, 0.8097], ["Zn", "2a", 0, 0, 0], ["Zn", "4i", 0.1313, 0, 0.4417]]}}, "values": {"formation_energy_eV_per_atom": -0.447, "energy_above_hull_meV_per_atom": 0, "cohesive_energy_eV_per_atom": 3.56, "band_gap_eV": 0.0, "states_at_fermi_level_per_eV_per_atom": 0.51, "unenhanced_sommerfeld_coefficient_mJ_per_K2_per_mol_of_atoms": 1.21, "density_g_per_cm3": 6.33, "volume_Å3_per_atom": 15.12, "magnetic_order": "none", "dimensions_of_bonding": 3, "is_polar": false, "nearest_neighbours_Å": {"Ni–Zn": 2.43, "Sc–Ni": 2.59}, "neighbours": {"Sc": "4 Ni (1 at 2.59, 1 at 2.70 and 2 at 2.72 Å), 8 Zn at 2.85 to 3.04 Å and 3 Sc (2 at 3.45 and 1 at 3.52 Å)", "Ni": "5 Zn (2 at 2.43, 1 at 2.47 and 2 at 2.60 Å), 4 Sc (1 at 2.59, 1 at 2.70 and 2 at 2.72 Å) and 1 Ni at 2.78 Å", "Zn1": "4 Ni at 2.43 Å, 2 Zn at 2.66 Å and 6 Sc (2 at 2.94 and 4 at 3.01 Å) [distorted icosahedron]", "Zn2": "3 Ni (1 at 2.47 and 2 at 2.60 Å), 4 Zn (1 at 2.66, 1 at 2.68 and 2 at 2.79 Å) and 5 Sc (1 at 2.85, 2 at 2.92 and 2 at 3.04 Å) [distorted cuboctahedron]"}, "lowest_mixture_of_other_formulas": [{"formula": "ScNiZn", "space_group": "Cmcm", "share_of_atoms": 0.643, "formation_energy_eV_per_atom": -0.48, "structure_is_by_analogy": true}, {"formula": "ScNi2Zn3", "space_group": "Imm2", "share_of_atoms": 0.214, "formation_energy_eV_per_atom": -0.379, "structure_is_from": "our own calculations"}, {"formula": "ScZn3", "space_group": "Pnma", "share_of_atoms": 0.143, "formation_energy_eV_per_atom": -0.359, "structure_is_by_analogy": true}], "energy_above_that_mixture_meV_per_atom": -6}, "notes_on_the_results": {"notes": ["The formation energy is relative to hcp Sc (ferromagnetic in r²SCAN, unlike the real metal; the moments lower it by about 40 meV per atom), ferromagnetic fcc Ni and hcp Zn.", "The relaxed crystal is itself among the listed phases, one built by analogy with a form of Ca₂Ni₂Zn₃.", "No lower state came from starting with parallel or opposed spins."]}, "run_times": {"relaxation_and_ground_state": ["The learned potential PET-OMat, first guess at the structure, which DFT may not use (7 atoms): 10 s on 4 vCPUs (AMD EPYC).", "r²SCAN single point, 7 runs (7 atoms): from 13 s (324 k-points, light settings) to 33 s (288 k-points, spin-polarised, light settings) on 4 vCPUs (AMD EPYC), summing to 2.6 min.", "r²SCAN single point, 5 runs: from 12 s (7 atoms, 864 k-points) to 21 s (14 atoms, 144 k-points, spin-polarised, light settings) on 16 vCPUs (AMD EPYC), summing to 81 s.", "r²SCAN relaxation (7 atoms, 400 k-points, 5 steps): 16 s on 16 vCPUs (AMD EPYC).", "r²SCAN single point with band energies (7 atoms, 400 k-points, bands at 516 k-points): 22 s on 16 vCPUs (AMD EPYC).", "Together these used 43 vCPU-minutes."]}}